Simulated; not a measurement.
{"material": "amorphous Si₇₀Al₁₃Zr₉Y₈ oxynitride with 38% N", "family": "silicate glasses and oxynitrides", "design": {"base": "Si", "second": "Y", "second_percent": 8, "third": "Al", "third_percent": 13, "fourth": "Zr", "fourth_percent": 9, "nitrogen": 38}, "nominal_atomic_percent": {"Al": 5.01, "N": 23.34, "O": 38.08, "Si": 27.0, "Y": 3.09, "Zr": 3.47}, "method": "One cell of this glass, which learned potentials quenched from the melt and DFT then relaxed. One cell's values scatter about the glass's. Springs kept the hot anions from pairing. So fast a quench leaves more disorder than a real glass has, and the composition may really crystallise or unmix. VASP then calculated the cells in r²SCAN+rVV10 at one k-point, without spin. A learned potential proposes how the ions follow a strain or a field, and directions in which it slides are pinned. That can leave one cell's modulus a fifth too high. The moduli are Voigt's averages, an upper bound. Neighbours are counted within 1.32 times the cation's usual distance to its three nearest anions, and their means are over the cations. The mean bond length averages each kind of bond's median. The formation energy is from the elements' crystals and molecules, with no correction. The electrons' responses are plain r²SCAN's. The spectrum is of independent electrons on a finer mesh, with the empty bands raised by HSE06's shift. Tauc's line is fitted where α is 30,000 to 200,000 per cm, and no gap is given where it ends well below the cells' lowest transitions. The index is at 633 nm, from ε∞ in a finite field, with that spectrum's dispersion.", "check_against_measurements": {"summary": "Against measurements on dense films and bulk glasses of oxides and oxynitrides, this method's mean error, and its root-mean-square error in a change, were: density 1% low and 5% (45 cases); Young's modulus 18% low and 21% (29 cases); index 1% high and 3% (34 cases); dielectric constant κ 3% low and 37% (76 cases); Tauc gap 13% low and 23% (31 cases, and 1 with no value). Over amorphous materials of all sorts, they were 1% high and 2% for 50 bond lengths, and 1% high and 13% for 53 coordination numbers. No formation energy or thermal conductivity was compared.", "properties": {"density": {"bar": "met", "least_change_taken_as_resolved": "12%"}, "Young's modulus": {"bar": "missed, with an error in a change of 21% (23% among films), against a bar of 11% and 64% for predicting no change", "least_change_taken_as_resolved": "26%"}, "refractive index": {"bar": "missed, with an error in a change of 4.1% among films, against a bar of 3.5% and 19% for predicting no change", "least_change_taken_as_resolved": "7%"}, "dielectric constant κ": {"bar": "missed, with an error in a change of 37% (45% among films), against a bar of 15% and 90% for predicting no change", "least_change_taken_as_resolved": "45%"}, "Tauc gap": {"bar": "missed, with an error in a change of 23%, against a bar of 9% and 39% for predicting no change", "least_change_taken_as_resolved": "26%"}, "mean bond length": {"bar": "missed, with an error in a change of 2.7% among films, against a bar of 2% and 22% for predicting no change", "least_change_taken_as_resolved": "4%"}, "mean coordination number": {"bar": "missed, with an error in a change of 13% (15% among films), against a bar of 10% and 69% for predicting no change", "least_change_taken_as_resolved": "17%"}}}, "atoms_in_the_cell": {"Al": 5, "N": 24, "O": 40, "Si": 28, "Y": 3, "Zr": 4}, "density_g_per_cm3": 3.255, "youngs_modulus_gpa": 111.548, "mean_coordination": 4.35, "mean_bond_length_angstrom": 1.837, "formation_energy_ev_per_atom": -2.334, "bulk_modulus_gpa": 71.42, "shear_modulus_gpa": 44.99, "failures": [], "structure_from_the_learned_potential": {"cubic_cell_side_angstrom": 10.937, "positions_angstrom": {"Al": [[4.12, 8.76, 8.252], [5.007, 3.288, 6.121], [6.985, 7.567, 4.107], [4.045, 9.736, 0.008], [7.808, 5.985, 9.206]], "N": [[8.495, 3.349, 2.688], [9.497, 2.842, 7.198], [10.907, 9.333, 8.868], [1.695, 2.366, 10.856], [9.889, 5.768, 7.319], [7.293, 6.5, 7.499], [2.31, 1.704, 3.463], [4.52, 7.156, 7.607], [3.059, 0.7, 5.939], [1.686, 5.245, 7.22], [2.091, 0.771, 8.503], [8.288, 5.244, 0.698], [0.986, 10.362, 4.944], [2.174, 6.688, 2.448], [6.599, 2.422, 6.493], [9.156, 9.747, 4.74], [9.016, 1.882, 4.974], [8.192, 4.207, 8.98], [6.81, 6.137, 2.947], [4.859, 10.489, 4.019], [8.178, 4.593, 5.44], [7.109, 9.058, 2.914], [10.162, 9.668, 2.448], [3.577, 9.088, 6.357]], "O": [[10.54, 3.936, 1.042], [8.359, 9.726, 9.86], [2.986, 3.977, 2.547], [2.743, 3.823, 5.21], [10.617, 1.723, 2.674], [10.333, 6.186, 2.53], [10.902, 4.294, 9.288], [8.857, 8.829, 7.357], [4.837, 3.162, 4.313], [0.783, 1.974, 5.774], [5.208, 9.271, 9.643], [8.43, 7.021, 4.998], [0.367, 7.921, 4.189], [8.374, 2.482, 0.08], [4.352, 8.196, 2.674], [0.862, 5.422, 4.522], [7.373, 10.794, 6.747], [5.224, 4.888, 6.665], [0.78, 10.822, 0.183], [3.554, 4.621, 10.067], [5.902, 5.686, 9.366], [2.486, 8.943, 8.976], [0.513, 8.275, 0.317], [9.053, 7.264, 9.64], [5.486, 7.511, 5.004], [3.256, 8.253, 0.397], [3.216, 6.404, 5.172], [1.857, 9.448, 2.206], [5.36, 10.087, 1.229], [5.403, 5.29, 0.95], [8.187, 0.607, 2.732], [4.98, 0.459, 7.723], [0.857, 6.793, 9.261], [7.193, 1.444, 8.93], [0.858, 7.855, 6.852], [6.817, 7.394, 0.405], [5.943, 3.279, 10.255], [10.089, 0.152, 6.857], [3.815, 2.758, 7.481], [3.357, 0.296, 10.799]], "Si": [[5.423, 9.538, 2.82], [9.708, 4.202, 8.196], [10.785, 9.436, 4.112], [8.539, 10.019, 3.146], [3.28, 3.022, 3.855], [5.079, 4.639, 10.385], [7.443, 2.862, 9.719], [9.114, 1.876, 3.27], [0.552, 6.421, 7.586], [9.323, 8.773, 8.923], [10.203, 1.7, 6.195], [1.935, 0.821, 10.277], [6.892, 5.998, 1.274], [5.71, 5.998, 7.682], [1.706, 0.96, 4.848], [8.139, 3.003, 6.01], [8.445, 6.042, 6.36], [3.962, 10.359, 5.325], [1.085, 8.383, 9.661], [4.187, 7.488, 5.985], [8.798, 10.12, 6.37], [2.816, 8.135, 1.944], [0.754, 6.587, 3.378], [8.903, 3.659, 1.069], [6.534, 1.06, 7.48], [2.066, 5.219, 5.628], [0.498, 9.676, 1.293], [3.45, 1.177, 7.545]], "Y": [[2.086, 3.645, 8.885], [4.277, 5.751, 3.084], [10.491, 5.996, 0.172]], "Zr": [[1.227, 2.746, 1.781], [6.832, 9.241, 10.929], [1.219, 9.832, 7.144], [8.639, 5.242, 3.509]]}}, "structure_relaxed_by_dft": {"cubic_cell_side_angstrom": 10.886, "positions_angstrom": {"Al": [[4.139, 8.749, 8.197], [4.98, 3.303, 6.084], [6.961, 7.537, 4.091], [4.023, 9.702, 10.864], [7.759, 5.937, 9.297]], "N": [[8.428, 3.364, 2.664], [9.462, 2.813, 7.176], [0.005, 9.298, 8.835], [1.659, 2.393, 10.797], [9.852, 5.744, 7.301], [7.268, 6.517, 7.566], [2.323, 1.689, 3.423], [4.477, 7.115, 7.587], [3.051, 0.713, 5.896], [1.67, 5.193, 7.174], [2.054, 0.804, 8.455], [8.223, 5.222, 0.563], [0.995, 10.305, 4.907], [2.151, 6.639, 2.413], [6.541, 2.387, 6.463], [9.106, 9.694, 4.715], [8.955, 1.891, 4.947], [8.103, 4.164, 8.89], [6.823, 6.105, 2.928], [4.879, 10.464, 4.006], [8.11, 4.592, 5.479], [7.073, 8.998, 2.866], [10.108, 9.611, 2.432], [3.566, 9.038, 6.306]], "O": [[10.484, 3.937, 1.039], [8.337, 9.693, 9.803], [2.979, 3.975, 2.512], [2.766, 3.768, 5.182], [10.552, 1.721, 2.672], [10.25, 6.161, 2.521], [10.83, 4.301, 9.276], [8.853, 8.756, 7.322], [4.862, 3.222, 4.247], [0.773, 1.974, 5.717], [5.212, 9.244, 9.589], [8.379, 7.006, 5.018], [0.373, 7.86, 4.183], [8.333, 2.462, 0.07], [4.327, 8.159, 2.662], [0.847, 5.34, 4.473], [7.322, 10.7, 6.722], [5.241, 4.893, 6.627], [0.764, 10.795, 0.186], [3.495, 4.603, 10.046], [5.847, 5.641, 9.365], [2.517, 8.945, 8.929], [0.525, 8.244, 0.315], [9.059, 7.226, 9.626], [5.448, 7.417, 4.957], [3.226, 8.217, 0.372], [3.181, 6.353, 5.139], [1.859, 9.416, 2.203], [5.314, 10.046, 1.212], [5.375, 5.24, 0.982], [8.124, 0.605, 2.706], [4.931, 0.415, 7.675], [0.918, 6.763, 9.216], [7.139, 1.396, 8.894], [0.877, 7.829, 6.817], [6.782, 7.348, 0.366], [5.881, 3.227, 10.219], [10.047, 0.136, 6.816], [3.815, 2.76, 7.454], [3.328, 0.314, 10.742]], "Si": [[5.396, 9.504, 2.793], [9.641, 4.18, 8.171], [10.738, 9.376, 4.089], [8.491, 9.97, 3.123], [3.302, 2.999, 3.799], [5.024, 4.593, 10.366], [7.384, 2.828, 9.661], [9.038, 1.881, 3.243], [0.562, 6.387, 7.548], [9.311, 8.726, 8.894], [10.148, 1.688, 6.154], [1.906, 0.847, 10.23], [6.872, 5.963, 1.255], [5.69, 5.987, 7.689], [1.701, 0.959, 4.8], [8.081, 2.986, 6.015], [8.388, 6.053, 6.404], [3.955, 10.315, 5.293], [1.132, 8.354, 9.622], [4.158, 7.429, 5.962], [8.753, 10.046, 6.343], [2.797, 8.087, 1.926], [0.744, 6.534, 3.347], [8.846, 3.661, 1.039], [6.484, 1.024, 7.443], [2.052, 5.154, 5.586], [0.496, 9.644, 1.289], [3.423, 1.185, 7.505]], "Y": [[2.058, 3.617, 8.843], [4.307, 5.718, 3.104], [10.5, 5.98, 0.143]], "Zr": [[1.206, 2.761, 1.779], [6.819, 9.216, 0.007], [1.218, 9.804, 7.11], [8.61, 5.201, 3.576]]}}, "run_times": ["melt and quench on the learned potential PET-MAD-S 1.6, 6 runs (96 to 104 atoms): 4,380 to 7,836 s each on 4 vCPUs (AMD EPYC).", "r²SCAN+rVV10 relaxation in VASP, 6 runs (96 to 104 atoms): 225 to 568 s each on 16 vCPUs (AMD EPYC, Intel Xeon).", "r²SCAN response to a field in VASP, 4 runs (96 to 101 atoms): 762 to 1,290 s each on 16 vCPUs (AMD EPYC, Intel Xeon).", "r²SCAN+rVV10 force constants in VASP, 4 runs (96 to 101 atoms): 482 to 624 s each on 16 vCPUs (AMD EPYC, Intel Xeon).", "r²SCAN+rVV10 elastic constants in VASP, 6 runs (96 to 104 atoms): 683 to 1,411 s each on 16 vCPUs (AMD EPYC, Intel Xeon).", "HSE06 levels in VASP, 4 runs (96 to 101 atoms): 118 to 177 s each on 16 vCPUs (AMD EPYC).", "r²SCAN optical spectrum in VASP, 4 runs (96 to 101 atoms): 327 to 617 s each on 16 vCPUs (AMD EPYC, Intel Xeon)."]}